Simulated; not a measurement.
{"formula": "NH4MnPO4·H2O", "space_group": "Pmn2_1", "property": "lattice thermal conductivity", "of": {"temperature_K": 300}, "method": {"name": "harmonic phonons by finite displacements in r²SCAN+U+rVV10", "program": "Our DFT code for the forces and phonopy 4.13 for the interpolation, with our own scripts for the force constants and sums", "known_error": "In our tests of r²SCAN, 11 of 136 crystals with a measured structure had an imaginary mode, and in 7 crystals whose lowest mode was at 20i to 73i cm⁻¹, VASP's lay within 9 cm⁻¹ of it."}, "notes": ["The remaining notes are on the crystal's structure and ground state.", "In our tests on oxides of divalent Mn or Ni, the gap in r²SCAN with a U was mostly too narrow, by up to 1.8 eV.", "r²SCAN+U+rVV10 can choose the wrong magnetic order, or give one to a crystal that really has none."], "caution": "Some of these results are doubtful; see the notes after them.", "structure": {"cell": {"a": 5.701, "b": 8.806, "c": 4.826}, "sites": [["N", "2a", 0, 0.0271, 0], ["H", "2a", 0, 0.9576, 0.1754], ["H", "2a", 0, 0.9623, 0.8184], ["H", "4b", 0.1358, 0.3013, 0.566], ["H", "4b", 0.1487, 0.0929, 1.004], ["Mn", "2a", 0, 0.4753, 0.1212], ["P", "2a", 0, 0.7005, 0.5533], ["O", "2a", 0, 0.2885, 0.4448], ["O", "2a", 0, 0.6689, 0.8628], ["O", "2a", 0, 0.8728, 0.501], ["O", "4b", 0.2164, 0.6263, 0.4087]], "relaxed_in": "r²SCAN+U+rVV10 (U = 1.7 eV on Mn)", "starting_structure": "a measured one, of the deuterated compound, from the Crystallography Open Database"}, "values": {"conductivity_W_per_m_K": null}, "ground_state": {"method": "r²SCAN+U+rVV10", "program": "our DFT code", "energy_above_hull_meV_per_atom": 0, "magnetic_order": "antiferromagnetic"}, "notes_on_the_results": {"notes": ["No conductivity was calculated, since the Boltzmann equation needs every phonon to be real.", "There are imaginary modes at 4 of the 8 wavevectors that were calculated. The lowest calculated mode is 93i cm⁻¹ at Γ. It has 35% of its kinetic energy on H, 32% on N and 31% on O. H moves furthest. So the crystal would distort at 0 K, unless zero-point motion prevents it. Heat can make such a structure stable, which harmonic phonons can't show."]}, "run_times": {"this_property": ["Our DFT code, r²SCAN+U+rVV10 single point, 210 runs (spin-polarised): from 12 s (28 atoms, 64 k-points) to 53 s (56 atoms, 32 k-points) on 16 vCPUs (AMD EPYC), summing to 1.7 h.", "Our DFT code, PBEsol+U single point (28 atoms, 36 k-points, spin-polarised): 15 s on 4 vCPUs (AMD EPYC).", "Our DFT code, PBEsol+U relaxation, 2 runs (28 atoms, spin-polarised): 21 s (36 k-points, 8 steps) and 26 s (150 k-points, 2 steps) on 16 vCPUs (AMD EPYC).", "Our DFT code, PBEsol+U single point with band energies, 2 runs (28 atoms, 150 k-points, spin-polarised): 22 s (bands at 26 k-points) and 31 s (bands at 97 k-points) on 16 vCPUs (AMD EPYC).", "Our DFT code, PBEsol+U DFPT permittivity and Born charges with their ground state (28 atoms, 36 k-points, further k-points of its own for the field's response, spin-polarised): 47 s on 16 vCPUs (AMD EPYC).", "phonopy, phonon spectrum and thermal properties from given force constants (28 atoms): 7 s on 4 vCPUs (AMD EPYC).", "phonopy, phonon density of states from given force constants (28 atoms): 4 s on 4 vCPUs (AMD EPYC).", "Together these used 28 vCPU-hours."]}}